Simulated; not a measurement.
{"formula": "Nb12VSn3", "space_group": "Pmmm", "property": "plasma frequency and Fermi velocity", "method": {"name": "r²SCAN", "program": "The DFT code and BoltzTraP2 26.3.1", "known_error": "In our tests on 28 metals, its plasma frequencies missed the measured ones by 13% in the median and were mostly too high, most of all in the magnets Fe and FeSn, at 1.7 and 2.6 times the measured."}, "notes": ["BoltzTraP2 interpolated the bands from 855 irreducible k-points. The sums over the Fermi surface are at 300 K, without spin–orbit coupling. The plasma frequency is Drude's, unscreened. All electrons are taken to have one mean free path λ, which isn't calculated. Correlations that make electrons heavier are left out.", "These are the figures of the magnetic order that is given, and can change much with that order.", "The remaining notes are on the crystal's structure and ground state.", "r²SCAN can give a metal moments that are too large, or that the real one lacks, and can choose the wrong order."], "structure": {"cell": {"a": 5.261, "b": 5.28, "c": 10.53}, "sites": [["Nb", "2i", 0.2605, 0, 0], ["Nb", "2j", 0.2486, 0, 0.5], ["Nb", "2r", 0, 0.5, 0.1178], ["Nb", "2r", 0, 0.5, 0.3717], ["Nb", "4v", 0.5, 0.258, 0.2421], ["V", "1f", 0.5, 0.5, 0], ["Sn", "1h", 0.5, 0.5, 0.5], ["Sn", "2q", 0, 0, 0.2495]], "relaxed_in": "r²SCAN", "starting_structure": "a calculated one from the Alexandria database"}, "values": {"plasma_frequency_eV": 2.62, "rms_fermi_velocity_1e5_m_per_s": 2.17, "resistivity_times_mean_free_path_1e-16_ohm_m2": 17.4, "lowest_plasma_frequency_eV": 2.37, "highest_plasma_frequency_eV": 2.75, "resistivity_times_mean_free_path_along_best_axis_1e-16_ohm_m2": 16.0, "resistivity_times_mean_free_path_along_worst_axis_1e-16_ohm_m2": 19.3, "spin_polarisation_of_current_percent": 6}, "ground_state": {"method": "r²SCAN", "program": "dft", "energy_above_hull_meV_per_atom": 0, "magnetic_order": "ferrimagnetic"}, "notes_on_the_results": {"notes": ["The plasma frequency is 2.75 eV along a, 2.72 along c and 2.37 along b, with a root mean square of 2.62.", "The resistivity times λ is 16.0 × 10⁻¹⁶ Ω m² along c, 17.2 along a and 19.3 along b, with a harmonic mean of 17.4.", "The mean plasma frequency is 1.91 eV for the majority spin and 1.79 eV for the minority spin, which add in squares. In these sums the two spins have 0.48 and 0.54 states per eV and atom, with root-mean-square velocities of 2.30 and 2.04 × 10⁵ m/s. With one relaxation time, the current's spin polarisation is 6%, in favour of the majority spin."]}, "run_times": {"this_property": ["r²SCAN single point with band energies, 8 runs (16 atoms, 320 k-points, spin-polarised): from 55 s (bands at 132 k-points) to 2.1 min (bands at 320 k-points) on 16 vCPUs (AMD EPYC), summing to 12 min.", "BoltzTraP2, band interpolation and Boltzmann transport, 4 runs (16 atoms): from 4 s (30 bands, 60 irreducible k-points) to 8 s (30 bands, 855 irreducible k-points) on 4 vCPUs (AMD EPYC), summing to 22 s.", "Together these used 3.1 vCPU-hours."]}}